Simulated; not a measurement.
{"formula": "C9H7Br2NO2", "space_group": "Cc", "property": "electric field gradients and quadrupole couplings", "method": {"name": "r²SCAN+rVV10", "program": "dft", "known_error": "In our tests on 74 crystals, 83 quadrupole couplings of various elements lay typically 10% from the measured ones, and within 25% four times in five, though small ones can be far off."}, "notes": ["The gradients are for atoms at rest. Vzz is the tensor's principal value of largest size. A coupling is the size of eQVzz/h, for the isotope's tabulated quadrupole moment Q (Stone, IAEA, INDC(NDS)-0833, 2021). A site's number counts its element's sites in the structure's order.", "Our tests had no ²H, and no ¹⁴N in a molecule. Where water or a CH₃, NH₃ or NH₄ group turns, a measured coupling is an average, and can be far smaller.", "The remaining notes are on the crystal's structure and ground state.", "In a crystal of molecules, the gap in r²SCAN+rVV10 was typically 35 to 45% narrower than by G₀W₀ in our tests."], "caution": "Some of these results are doubtful; see the notes after them.", "values": {"sites": {"C1": {"Vzz_1e21_V_per_m2": 2.32, "asymmetry": 0.17}, "C2": {"Vzz_1e21_V_per_m2": 3.22, "asymmetry": 0.44}, "C3": {"Vzz_1e21_V_per_m2": 3.1, "asymmetry": 0.75}, "C4": {"Vzz_1e21_V_per_m2": -2.22, "asymmetry": 0.51}, "C5": {"Vzz_1e21_V_per_m2": 5.06, "asymmetry": 0.03}, "C6": {"Vzz_1e21_V_per_m2": -3.97, "asymmetry": 0.05}, "C7": {"Vzz_1e21_V_per_m2": 2.04, "asymmetry": 0.39}, "C8": {"Vzz_1e21_V_per_m2": -1.46, "asymmetry": 0.35}, "C9": {"Vzz_1e21_V_per_m2": -2.75, "asymmetry": 0.25}, "H1": {"Vzz_1e21_V_per_m2": 2.7, "asymmetry": 0.1, "isotope": "2H", "quadrupole_coupling_size_MHz": 0.187, "highest_NQR_line_MHz": 0.145}, "H2": {"Vzz_1e21_V_per_m2": 2.71, "asymmetry": 0.1, "isotope": "2H", "quadrupole_coupling_size_MHz": 0.187, "highest_NQR_line_MHz": 0.145}, "H3": {"Vzz_1e21_V_per_m2": 2.76, "asymmetry": 0.09, "isotope": "2H", "quadrupole_coupling_size_MHz": 0.19, "highest_NQR_line_MHz": 0.147}, "H4": {"Vzz_1e21_V_per_m2": 2.64, "asymmetry": 0.05, "isotope": "2H", "quadrupole_coupling_size_MHz": 0.183, "highest_NQR_line_MHz": 0.139}, "H5": {"Vzz_1e21_V_per_m2": 2.6, "asymmetry": 0.05, "isotope": "2H", "quadrupole_coupling_size_MHz": 0.18, "highest_NQR_line_MHz": 0.137}, "H6": {"Vzz_1e21_V_per_m2": 3.49, "asymmetry": 0.12, "isotope": "2H", "quadrupole_coupling_size_MHz": 0.241, "highest_NQR_line_MHz": 0.188}, "H7": {"Vzz_1e21_V_per_m2": 2.8, "asymmetry": 0.09, "isotope": "2H", "quadrupole_coupling_size_MHz": 0.194, "highest_NQR_line_MHz": 0.15}, "O1": {"Vzz_1e21_V_per_m2": -20.2, "asymmetry": 0.86, "isotope": "17O", "quadrupole_coupling_size_MHz": 12.5, "highest_NQR_line_MHz": 3.39}, "O2": {"Vzz_1e21_V_per_m2": 15.3, "asymmetry": 0.64, "isotope": "17O", "quadrupole_coupling_size_MHz": 9.45, "highest_NQR_line_MHz": 2.66}, "N": {"Vzz_1e21_V_per_m2": -7.53, "asymmetry": 0.07, "isotope": "14N", "quadrupole_coupling_size_MHz": 3.72, "highest_NQR_line_MHz": 2.85}, "Br1": {"Vzz_1e21_V_per_m2": 77.3, "asymmetry": 0.09, "Vzz_axis": "towards a neighbouring C", "isotope": "79Br", "quadrupole_coupling_size_MHz": 577, "highest_NQR_line_MHz": 289}, "Br2": {"Vzz_1e21_V_per_m2": 77.0, "asymmetry": 0.07, "Vzz_axis": "towards a neighbouring C", "isotope": "79Br", "quadrupole_coupling_size_MHz": 574, "highest_NQR_line_MHz": 287}}}, "structure": {"cell": {"a": 16.714, "b": 3.916, "c": 14.65, "beta": 93.69}, "sites": [["C", "4a", 0, 0.026, 0], ["C", "4a", 0.0175, 0.3593, 0.1666], ["C", "4a", 0.0748, 0.1412, 0.0333], ["C", "4a", 0.0854, 0.3107, 0.1169], ["C", "4a", 0.2054, 0.229, 0.2088], ["C", "4a", 0.3475, 0.273, 0.933], ["C", "4a", 0.351, 0.4421, 0.0209], ["C", "4a", 0.4335, 0.4245, 0.5502], ["C", "4a", 0.4419, 0.2562, 0.6347], ["H", "4a", 0.172, 0.159, 0.2676], ["H", "4a", 0.2237, -0.0011, 0.1737], ["H", "4a", 0.2574, 0.3822, 0.2309], ["H", "4a", 0.3057, 0.3548, 0.5181], ["H", "4a", 0.3309, 0.2611, 0.0719], ["H", "4a", 0.3838, 0.1361, 0.7423], ["H", "4a", 0.4942, 0.39, 0.9355], ["O", "4a", 0.1572, 0.4424, 0.1465], ["O", "4a", 0.3746, 0.2155, 0.679], ["N", "4a", 0.3457, 0.1339, 0.8634], ["Br", "4a", 0.029, 0.4204, 0.7811], ["Br", "4a", 0.1644, 0.0627, 0.9637]], "relaxed_in": "r²SCAN+rVV10", "starting_structure": "a measured one from the Crystallography Open Database"}, "ground_state": {"method": "r²SCAN+rVV10", "program": "dft", "energy_above_hull_meV_per_atom": 347, "magnetic_order": "none"}, "notes_on_the_results": {"notes": ["By Löwdin's projections, Br1's p orbital along the axis of Vzz holds 1.19 electrons, and the two across it 1.93 each on average; Br2's p orbital along the axis of Vzz holds 1.19 electrons, and the two across it 1.94 each on average. These counts move charge from anions to cations, so they compare only between sites with like neighbours, and to about 0.03 electron. In our tests such counts followed large changes of a gradient, but not always those of about 10%.", "Where the asymmetry is near 1, Vzz's sign and axis say little."]}, "run_times": {"this_property": ["r²SCAN+rVV10 single point with electric field gradients (42 atoms, 96 k-points): 23 s on 16 vCPUs (AMD EPYC).", "r²SCAN+rVV10 single point (42 atoms, 96 k-points): 42 s on 16 vCPUs (AMD EPYC).", "Together these used 17 vCPU-minutes."]}}